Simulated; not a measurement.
{"what": "One He atom of 8 eV hits bare W(100), along the normal, as an ion from a plasma would", "aimed_at": "point 31 of an evenly scattered sequence", "series": "Other records change one of the energy, the projectile, the angle, the aim and the surface.", "method": "Born–Oppenheimer dynamics on r²SCAN forces from plane-wave PAW DFT in VASP, at a cutoff of 400 eV, with the PAW files W_sv_GW and He_GW, one k-point off Γ, Gaussian smearing of 0.2 eV and no dipole correction. Our script moved the atoms by velocity Verlet, with a varying time step. The slab was relaxed in r²SCAN, to forces of 0.04 eV/Å, and starts at rest, with no thermal or zero-point motion. The He arrives as a neutral atom with 8 eV far from the surface, and stands for an ion that has been neutralised on its way in. The atoms at the slab's back are on weak springs, with friction and a mass of at least 16 daltons, so that they take up the shock as a deep solid would. Atoms over 3.6 Å to the side of the first contact have a weaker friction, which takes up what would have spread sideways, unless the projectile has touched them or they're off their sites. Spin-polarised states are tried as atoms come loose, but only for H and for those with two or more unpaired electrons when free, and not always for fast ones, which can be taken out from 1 Å beyond a bond's length. If a trial's state is lower, and the atom or group that gains the moment is loose, that gets the difference back as motion, having been pulled back by too high a state. Otherwise the difference is lost. Whatever comes clear of the slab is taken out of the cell, and its energy is corrected for the rest of its way by calculating it and the slab apart. The run ends 60 fs after the last atom had 1 eV or was on its way out, or at a limit of time or steps. It goes on for up to 510 fs after the hardest collision while a halogen, or a projectile heavier than He, is driven in and most of the energy is potential, since it may then rebound. If a bond has changed, an atom other than H is over 2 Å from its place, or the slab has gained or lost an atom, it's then relaxed with its back held, which is a sudden quench.", "surface": "The slab was cut from the bulk crystal, with 7 atomic layers. The lowest 2 are held at the bulk's places. The cell is narrower than the usual one, in which the electrons converged too slowly. That should matter little, since He of this energy hardly moves W. For this impact it was thickened by 1.6 Å of its crystal. The cell is W₆₄, over 80 Å², and 11.1 Å thick. Here only 8 atoms count as its back, and the rest are free. In r²SCAN its top layer relaxed into the c(2×2) zigzag, with its atoms 0.28 Å to either side of their ideal places.", "known_errors": "This is one trajectory, and no yield or mean. The first collision changes smoothly with the aim and the energy, but what leaves and what damage stays can change wholly with a shift of a few tenths of an Å, as a real surface's vibrations would bring. The surface is undamaged, where one under a plasma is soon disordered. The electrons stay in their ground state, so an ion's neutralisation energy and any heating of the electrons are left out. Along the part of its path that lies no more than 1 Å outside the slab, Lindhard and Scharff's formula puts the projectile's loss to them at 0.2 eV (3% of its energy), which is only a rough guide for so slow an atom. The usual cells' sizes and frictions were tested with the learned potential NEP89 and a ZBL repulsion, on 780 impacts of Ar at 25 to 75 eV on 13 surfaces, against cells of about 800 to 1,500 atoms, which for the amorphous ones were wider but no deeper. The projectile's fate was the same in 97%, and the energy that it kept differed by a mean 0.4% of the impact's. Where either cell lost an atom off its top, both lost as many in about 70%. The counts of broken bonds differed by 28% of their mean. In r²SCAN this method passed our check against measured scattering and trapping of noble gases on Pt and W, which doesn't test damage or sputtering. For Xe of 4 to 14 eV on Pt(111), the 89 of 96 trajectories that left at the measured angles lost a mean 47% of their energy, against 53% measured at 800 K (Rettner, Barker and Bethune, Phys. Rev. Lett. 67, 2183 (1991), read off a later replot). Their mean error was 11% of the loss, and 34% of its larger changes, of which 94% had the right sign. That met the mark that we had set beforehand. Of He atoms of 8, 15 and 25 eV on W(100), in a narrower cell of 64 atoms with the c(2×2) reconstruction, 0 of 32, 4 of 32, 9 of 32 weren't reflected, which a thin slab and a short run overstate, against 1%, 6%, 20% measured (van Gorkum and Kornelsen, Radiat. Eff. 52, 25 (1980)). That met the mark that we had set beforehand.", "depths": "Depths count down from the host's top, which is the highest atom of its own elements in the slab at rest, outside any loose molecule, and are negative above that. Bonds are judged by distance.", "first_atoms_near_the_line_of_flight_in_r²SCAN": [{"atom": "W", "depth_Å": 0.0, "off_the_line_by_Å": 0.9, "bonded_to": "9 W", "its_shortest_bond_Å": 2.49, "Bader_charge_e": -0.11}, {"atom": "W", "depth_Å": 1.5, "off_the_line_by_Å": 1.31, "bonded_to": "13 W", "its_shortest_bond_Å": 2.49, "Bader_charge_e": 0.07}, {"atom": "W", "depth_Å": 3.1, "off_the_line_by_Å": 1.12, "bonded_to": "14 W", "its_shortest_bond_Å": 2.72, "Bader_charge_e": 0.02}, {"atom": "W", "depth_Å": 4.66, "off_the_line_by_Å": 1.28, "bonded_to": "14 W", "its_shortest_bond_Å": 2.72, "Bader_charge_e": 0.03}], "outcome_in_r²SCAN": "The He is reflected, and keeps 7.60 eV (95.0% of its energy). Nothing else leaves within 117 fs. No bond is left broken or new.", "the_trajectory_in_r²SCAN": {"fs": 117, "steps": 90, "the_projectile's_greatest_depth_Å": -0.81, "its_closest_approaches_Å": {"W": 1.32}, "what_came_clear": [{"what": "He", "through": "the top", "clear_after_fs": 54, "kinetic_energy_far_away_eV": 7.6, "degrees_from_the_normal": 57, "turned_by_degrees": 123, "cost_of_the_rest_of_its_way_when_taken_out_eV": -0.01}], "greatest_kinetic_energy_of_one_of_the_slab's_atoms_eV": {"W": {"in_the_trajectory": 0.32, "from_a_head-on_collision_of_two_free_atoms": 0.67}}, "where_the_energy_is_at_the_end_eV": {"the_motion_of_all_that_left": 7.6, "the_motion_of_all_that_stayed": 0.11, "potential_energy": 0.28, "taken_up_by_friction": 0.02, "lost_by_the_total's_error": 0.0}, "some_steps": {"columns": ["fs", "the projectile's depth, Å", "its kinetic energy, eV", "its nearest atom, Å", "the slab's kinetic energy, eV", "the potential energy, eV"], "rows": [[0.7, -3.37, 7.96, "W 3.49", 0.0, 0.04], [4.0, -2.72, 7.86, "W 2.87", 0.0, 0.14], [7.3, -2.07, 7.62, "W 2.26", 0.0, 0.38], [10.8, -1.42, 6.66, "W 1.68", 0.0, 1.34], [14.7, -0.88, 2.2, "W 1.32", 0.09, 5.79], [15.5, -0.84, 2.49, "W 1.35", 0.14, 5.42], [19.8, -0.85, 5.07, "W 1.74", 0.31, 2.65], [23.9, -1.05, 6.06, "W 1.72", 0.35, 1.61], [31.1, -1.63, 7.11, "W 2.42", 0.35, 0.56], [38.1, -2.28, 7.33, "W 2.75", 0.32, 0.36], [44.9, -2.98, 7.53, "W 3.13", 0.28, 0.2], [51.8, -3.69, 7.6, "W 3.71", 0.24, 0.17], [92.9, null, null, null, 0.09, 0.3]]}}, "the_hardest_collision": {"about": "The step with the greatest force on the projectile, before anything had left. Its potential energy counts from the slab at rest and the projectile far away, and is a single point in each method on r²SCAN's structures. ", "fs": 14.7, "depth_Å": -0.88, "nearest_atom": "W", "distance_Å": 1.32, "r²SCAN_force_eV_per_Å": 22.2, "the_projectile's_kinetic_energy_eV": 2.2, "potential_energy_eV": {"r²SCAN": 5.79, "r²SCAN+rVV10": 5.74, "PBEsol": 5.44, "RPBE": 6.13}, "the_methods'_spread": "0.69 eV, which is 9% of the impact's energy"}, "starting_structure": {"about": "36 atoms at and beneath the first contact, relaxed in r²SCAN. All places are in Cartesian Å, with x and y from the aim, and z from the host's top. The line of flight crosses x = y = 0 at z = 2.00.", "cell": [[0.0, 8.942, 0.0], [-8.942, -4.471, 0.0], [0.0, 0.0, 25.1]], "atoms": ["W -0.47 -0.77 0.00", "W 1.80 0.91 0.00", "W -2.67 0.91 0.00", "W -0.46 3.70 0.00", "W 1.80 -3.56 0.00", "W 4.00 -0.76 0.00", "W -2.67 -3.56 0.00", "W -4.94 -0.76 0.00", "W -0.45 1.23 -1.50", "W 1.79 -1.08 -1.50", "W -2.68 -1.08 -1.50", "W -0.45 -3.24 -1.50", "W 1.79 3.39 -1.50", "W 4.02 1.23 -1.50", "W -2.68 3.39 -1.50", "W -4.92 1.23 -1.50", "W -0.45 -1.03 -3.10", "W 1.79 1.18 -3.10", "W -2.68 1.18 -3.10", "W -0.45 3.44 -3.10", "W 1.79 -3.29 -3.10", "W 4.02 -1.03 -3.10", "W -2.68 -3.29 -3.10", "W -4.92 -1.03 -3.10", "W -0.45 1.20 -4.66", "W 1.79 -1.04 -4.66", "W -2.68 -1.04 -4.66", "W -0.45 -3.27 -4.66", "W 1.79 3.43 -4.66", "W 4.02 1.20 -4.66", "W -2.68 3.43 -4.66", "W -4.92 1.20 -4.66", "W -0.44 -1.04 -6.27", "W 1.79 1.20 -6.27", "W -2.68 1.20 -6.27", "W -0.44 3.43 -6.27"]}, "run_times": ["r²SCAN relaxation in VASP, 3 runs (64 atoms): 2,251 to 3,655 s each on 32 vCPUs (AMD EPYC).", "single points of a free atom or molecule in VASP, in several spin states (r²SCAN) (1 atoms): 33 s on 16 vCPUs (AMD EPYC).", "a leg of a r²SCAN trajectory in VASP (65 atoms): 4,991 s on 32 vCPUs (AMD EPYC).", "single points in VASP (r²SCAN, r²SCAN+rVV10, PBEsol, RPBE), 2 runs (64 to 65 atoms): 1,292 to 1,812 s each on 32 vCPUs (Intel Xeon).", "single points of a free atom or molecule in VASP, in several spin states (r²SCAN, r²SCAN+rVV10, PBEsol, RPBE) (1 atoms): 79 s on 16 vCPUs (AMD EPYC).", "r²SCAN single point in VASP, with Bader's charges by critic2 (64 atoms): 726 s on 32 vCPUs (Intel Xeon)."]}